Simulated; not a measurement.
{"formula": "Mo6Mn6P7", "space_group": "P-6", "property": "orbital make-up of the electronic states", "method": {"name": "r²SCAN, with Löwdin's projections of the states", "program": "our DFT code", "known_error": "In our tests on 61 crystals, our DFT code and VASP agreed within 0.05 eV on a centre and 1 point on a share nine times in ten, but another choice of orbitals often changes a share by 10 to 60% of itself, and typically moves a centre by 0.1 eV, or by 0.3 for an early metal's d and 0.7 for a metal's p."}, "notes": ["Our DFT code projects the states on free atoms' orbitals, made orthogonal by Löwdin's method, and our own script averages over energy, so counts and shares are approximate.", "A shell's centre is the mean energy of the middle 80% of its filled states, over all its element's atoms, and its marks are the means around their 10% and 90% points. Its count includes its share of the bonds, so a formally empty shell has one too.", "Energies are from the Fermi level, and states are counted down to −12 eV, or −17 for Mo 4d and P 3p. A shell may have gaps between its marks, so its centre is a mean and needn't be a level. Weight in a distant band can pull a mark far out, and the centre too.", "Densities of states are of both spins, and are converged to about 5%, except beside narrow peaks and in dips. Those at the Fermi level are averaged over about 0.1 eV, so beside a steep edge they take in its tail.", "The rest of the states lies in shells that aren't named, such as most elements' outer s, or in no orbital, as between the atoms. Most metals' empty p shells aren't projected on, so their neighbours' counts and shares take in part of that weight.", "The remaining notes are on the crystal's structure and ground state.", "r²SCAN can give a metal moments that are too large, or that the real one lacks, and can choose the wrong order."], "caution": "The crystal's structure or ground state is in some doubt; see the notes after the results.", "structure": {"cell": {"a": 9.462, "c": 3.364}, "sites": [["Mo", "3j", 0.1347, 0.498, 0], ["Mo", "3k", 0.5026, 0.364, 0.5], ["Mn", "3j", 0.0171, 0.7646, 0], ["Mn", "3k", 0.2198, 0.0157, 0.5], ["P", "1a", 0, 0, 0], ["P", "3j", 0.4446, 0.1532, 0], ["P", "3k", 0.1553, 0.7031, 0.5]], "relaxed_in": "r²SCAN", "starting_structure": "a calculated one from the Materials Project"}, "values": {"filled_shells": {"Mo 4d": {"electrons_per_atom": 5.5, "centre_eV": -3.03, "lower_mark_eV": -7.2, "upper_mark_eV": -0.6}, "Mn 3d": {"electrons_per_atom": 5.7, "centre_eV": -3.04, "lower_mark_eV": -5.2, "upper_mark_eV": -0.9}, "P 3p": {"electrons_per_atom": 3.7, "centre_eV": -5.07, "lower_mark_eV": -7.0, "upper_mark_eV": -2.1}}, "states_at_the_fermi_level_per_eV_per_atom": 0.39, "mean_states_per_eV_per_atom_in_ranges_from_the_fermi_level": {"−1.5 to 0 eV": 0.66, "−0.3 to 0 eV": 0.47, "0 to 0.3 eV": 0.3, "0 to 1.5 eV": 0.7}, "shares_at_the_fermi_level_percent": {"Mo 4d": 51, "Mn 3d": 33, "P 3p": 8, "the rest": 9}, "states_at_the_fermi_level_per_eV_per_atom_of_its_element": {"Mo 4d": 0.63, "Mn 3d": 0.4, "P 3p": 0.08}}, "ground_state": {"method": "r²SCAN", "program": "our DFT code", "energy_above_hull_meV_per_atom": 0, "magnetic_order": "antiferromagnetic"}, "notes_on_the_results": {"notes": ["Within 1.5 eV of the Fermi level the density of states, per eV and atom and averaged over about 0.1 eV, is highest (1.09) at +1.15 eV. Within 1.5 eV of the Fermi level it is lowest (0.29) at +0.15 eV.", "The remaining notes are on the crystal's structure and ground state.", "In its magnetic order, a distortion shifts atoms by up to 0.02 Å, which is averaged out in the structure that is given."]}, "run_times": {"this_property": ["Our DFT code, r²SCAN single point with density of states (38 atoms, 132 k-points, 560-point k-mesh for the density of states, spin-polarised): 18 min on 16 vCPUs (AMD EPYC)."]}}